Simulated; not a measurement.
{"material": "V(110) on Ti-ended Ti₂GaC(0001) (211 MAX structure)", "family": "metal films on conducting carbides and nitrides", "design": {"metal": "V(110)", "substrate": "Ti2GaC(0001):Ti"}, "interface": "V(110) on Ti-ended Ti₂GaC(0001) (211 MAX structure)", "metal_structure": "bcc", "model": "A clean film on a clean face, at 0 K. It is strained to a common cell with at least six of its atoms to a layer, and never to a smaller one or a multiple of that, even where the two lattices match, so it usually meets the face at many different sites. The work of adhesion is the work to part them, or twice the metal's surface energy if that is less. The contact angle follows from it by the Young–Dupré equation.", "method": "r²SCAN+rVV10 with PAW at 450 eV, in the DFT code. The learned potential PET-MAD searched for the face's reconstruction and the film's placing, and DFT relaxed the lowest that it found, with the ceramic's lower half held and the film's outer layers rigid. There is no dipole correction. Each material's crystal and surface energy, and an insulator's band edges, were calculated once beforehand, and aren't among this design's timed runs.", "check_against_measurements": {"summary": "The work of adhesion was compared with published wetting, mostly read at second hand (Samsonov 1980, Xiao 1996, Nicholas 1998, Frage 2002, and others). Nearly all is of liquid drops, whose works were divided by 0.78, the median ratio of the liquids' measured tensions to the calculated surface energies. Only six pairs on these crystals were scored, too few for a verdict. Changes between Ag, Cu, Co and Ni on TiN were 0.89 J/m² off, against 1.68 for predicting none. The one change of substrate was 2.7 J/m² off, against a single doubtful angle for Co on ZrN, so the least change is supported only for a change of metal. On TiN and TiC, Ag, Cu, Co and Sn came out 0.5 to 1.2 J/m² too high. Pairs that reacted in the laboratory or were disputed were left out, though some are allowed here, such as Co on TiC. The angle was not scored, and the height is unchecked. Those six are all on the rock salt structure. Two that were found later, Cu on Mo₂C and Ag on Ti₂SnC, were missed by 0.1 and 0.2 J/m². The second was calculated to wet fully, so its value is just twice silver's surface energy. The other structures are unchecked, as are films of Sb, Bi and compounds.", "properties": {"work of adhesion": {"bar": "missed, with an error in a change of 1.30 J/m² where at most 0.45 was allowed, on 4 independent changes where 8 were needed", "least_change_taken_as_resolved": "1.5 J/m²"}}}, "warnings": ["This face's ending names its highest atoms, or an ionic crystal's highest cation, which needn't make up its whole outer plane."], "work_of_adhesion_J_per_m2": 4.79, "work_to_part_J_per_m2": 4.79, "work_to_part_before_sides_relax_J_per_m2": 4.88, "work_to_part_by_PET_MAD_J_per_m2": 4.3, "given_back_as_sides_relax_J_per_m2": {"film": 0.06, "ceramic": 0.03}, "contact_angle_degrees": 50, "metal_surface_energy_J_per_m2": 2.92, "ceramic_surface_energy_mean_of_both_faces_J_per_m2": 2.48, "first_layer_above_highest_ceramic_atom_angstrom": 2.39, "first_layer_to_nearest_ceramic_atom": {"V–Ti": {"least_angstrom": 2.5, "mean_angstrom": 2.69, "film_atoms": 10, "film_atoms_near_the_least": 10, "near_means_within_angstrom": 0.35}, "V–C": {"least_angstrom": 3.57, "mean_angstrom": 3.74, "film_atoms": 10, "film_atoms_near_the_least": 9, "near_means_within_angstrom": 0.35}, "V–Ga": {"least_angstrom": 6.97, "mean_angstrom": 7.0, "film_atoms": 10, "film_atoms_near_the_least": 10, "near_means_within_angstrom": 0.35}}, "in_the_top_angstrom_of_a_cell_of_the_bare_face": "1 Ti", "area_angstrom2": 64.9, "film_principal_strains": [0.0568, -0.0189], "angle_as_laid_between_film_shortest_in_plane_bond_and_face_shortest_repeat_degrees": 23.4, "k_mesh": [5, 2, 1], "crystals": ["Ti₂GaC is indexed in P63/mmc, with a = 3.061 Å, c = 13.313 Å, as DFT relaxed it. It started from the Materials Project's entry mp-12537, which PET-MAD relaxed first."], "structure_relaxed_by_PET_MAD": {"cell_angstrom": [[4.592, 2.651, 0.0], [-6.122, 10.604, 0.0], [0.0, 0.0, 30.784]], "elements": ["Ti", "Ti", "Ti", "Ti", "Ti", "Ti", "Ti", "Ti", "C", "C", "C", "C", "C", "C", "C", "C", "Ti", "Ti", "Ti", "Ti", "Ti", "Ti", "Ti", "Ti", "Ga", "Ga", "Ga", "Ga", "Ga", "Ga", "Ga", "Ga", "Ti", "Ti", "Ti", "Ti", "Ti", "Ti", "Ti", "Ti", "C", "C", "C", "C", "C", "C", "C", "C", "Ti", "Ti", "Ti", "Ti", "Ti", "Ti", "Ti", "Ti", "Ga", "Ga", "Ga", "Ga", "Ga", "Ga", "Ga", "Ga", "V", "V", "V", "V", "V", "V", "V", "V", "V", "V", "V", "V", "V", "V", "V", "V", "V", "V", "V", "V", "V", "V", "V", "V", "V", "V", "V", "V", "V", "V", "V", "V", "V", "V", "V", "V", "V", "V", "V", "V"], "positions_angstrom": [[-3.058, 7.057, 16.601], [-1.562, 9.722, 16.601], [-1.548, 4.423, 16.599], [-0.004, 7.105, 16.599], [-0.013, 1.804, 16.622], [1.507, 4.382, 16.626], [-4.606, 9.698, 16.608], [3.063, 1.771, 16.61], [-0.013, 10.598, 15.447], [-3.084, 10.602, 15.445], [1.523, 7.954, 15.429], [-1.539, 7.957, 15.433], [3.039, 5.301, 15.454], [-0.009, 5.311, 15.459], [4.586, 2.659, 15.46], [1.524, 2.645, 15.443], [-0.011, 8.843, 14.299], [-3.077, 8.835, 14.304], [1.518, 6.178, 14.311], [-1.534, 6.186, 14.303], [3.055, 3.536, 14.316], [-0.014, 3.54, 14.316], [-1.544, 11.489, 14.313], [1.516, 0.882, 14.312], [-3.063, 7.074, 12.113], [-1.543, 9.731, 12.116], [-1.532, 4.417, 12.117], [-0.004, 7.069, 12.113], [-0.01, 1.777, 12.119], [1.523, 4.416, 12.12], [-4.605, 9.722, 12.116], [3.059, 1.77, 12.119], [0.0, 8.837, 9.931], [-3.061, 8.837, 9.931], [1.531, 6.186, 9.931], [-1.531, 6.186, 9.931], [3.061, 3.535, 9.931], [-0.0, 3.535, 9.931], [-1.531, 11.488, 9.931], [1.531, 0.884, 9.931], [-4.592, 7.953, 8.8], [-3.061, 10.604, 8.8], [-3.061, 5.302, 8.8], [-1.53, 7.953, 8.8], [-1.53, 2.651, 8.8], [0.0, 5.302, 8.8], [0.0, 0.0, 8.8], [1.531, 2.651, 8.8], [-3.061, 7.07, 7.637], [-1.53, 9.721, 7.637], [-1.53, 4.419, 7.637], [0.0, 7.07, 7.637], [0.0, 1.768, 7.637], [1.531, 4.419, 7.637], [-4.591, 9.721, 7.637], [3.062, 1.768, 7.637], [-0.001, 8.837, 5.5], [-3.062, 8.837, 5.5], [1.53, 6.186, 5.5], [-1.532, 6.186, 5.5], [3.06, 3.535, 5.5], [-0.001, 3.535, 5.5], [-1.532, 11.488, 5.5], [1.53, 0.884, 5.5], [2.208, 10.981, 19.01], [4.252, 9.213, 19.096], [-0.077, 9.634, 18.982], [1.935, 8.036, 18.999], [4.274, 6.423, 18.977], [6.27, 4.864, 18.994], [6.556, 7.89, 19.069], [3.946, 3.453, 19.033], [0.099, 12.676, 19.128], [2.442, 13.873, 18.997], [2.292, 12.414, 21.06], [4.406, 10.825, 21.074], [-0.019, 11.091, 21.079], [2.091, 9.506, 21.06], [4.246, 7.925, 21.076], [6.392, 6.321, 21.072], [1.961, 6.569, 21.073], [4.117, 4.993, 21.069], [6.251, 3.394, 21.088], [3.945, 2.09, 21.064], [2.189, 10.961, 23.18], [4.332, 9.37, 23.18], [-0.107, 9.636, 23.18], [2.036, 8.045, 23.18], [4.178, 6.454, 23.18], [6.321, 4.864, 23.18], [6.474, 7.78, 23.18], [4.026, 3.538, 23.18], [0.046, 12.552, 23.18], [2.342, 13.877, 23.18], [2.265, 12.419, 25.284], [4.408, 10.829, 25.284], [-0.031, 11.094, 25.284], [2.112, 9.503, 25.284], [4.255, 7.912, 25.284], [6.398, 6.322, 25.284], [1.959, 6.587, 25.284], [4.102, 4.996, 25.284], [6.245, 3.406, 25.284], [3.949, 2.08, 25.284]]}, "structure_relaxed_by_DFT": {"cell_angstrom": [[4.592, 2.651, 0.0], [-6.122, 10.604, 0.0], [0.0, 0.0, 30.784]], "elements": ["Ti", "Ti", "Ti", "Ti", "Ti", "Ti", "Ti", "Ti", "C", "C", "C", "C", "C", "C", "C", "C", "Ti", "Ti", "Ti", "Ti", "Ti", "Ti", "Ti", "Ti", "Ga", "Ga", "Ga", "Ga", "Ga", "Ga", "Ga", "Ga", "Ti", "Ti", "Ti", "Ti", "Ti", "Ti", "Ti", "Ti", "C", "C", "C", "C", "C", "C", "C", "C", "Ti", "Ti", "Ti", "Ti", "Ti", "Ti", "Ti", "Ti", "Ga", "Ga", "Ga", "Ga", "Ga", "Ga", "Ga", "Ga", "V", "V", "V", "V", "V", "V", "V", "V", "V", "V", "V", "V", "V", "V", "V", "V", "V", "V", "V", "V", "V", "V", "V", "V", "V", "V", "V", "V", "V", "V", "V", "V", "V", "V", "V", "V", "V", "V", "V", "V"], "positions_angstrom": [[-3.057, 7.068, 16.625], [-1.564, 9.729, 16.625], [-1.541, 4.421, 16.614], [-0.022, 7.093, 16.611], [-0.027, 1.812, 16.632], [1.516, 4.392, 16.63], [-4.599, 9.714, 16.599], [3.076, 1.778, 16.62], [-0.012, 10.6, 15.444], [-3.073, 10.613, 15.434], [1.527, 7.956, 15.446], [-1.546, 7.963, 15.435], [3.036, 5.309, 15.436], [-0.009, 5.31, 15.443], [4.588, 2.671, 15.446], [1.528, 2.647, 15.449], [-0.01, 8.846, 14.314], [-3.074, 8.84, 14.308], [1.516, 6.189, 14.314], [-1.541, 6.191, 14.307], [3.053, 3.543, 14.313], [-0.009, 3.542, 14.316], [-1.539, 11.495, 14.312], [1.519, 0.894, 14.312], [-3.067, 7.073, 12.121], [-1.537, 9.725, 12.123], [-1.53, 4.421, 12.122], [-0.009, 7.068, 12.123], [-0.008, 1.773, 12.123], [1.522, 4.418, 12.123], [-4.599, 9.723, 12.122], [3.056, 1.773, 12.123], [0.0, 8.837, 9.931], [-3.061, 8.837, 9.931], [1.531, 6.186, 9.931], [-1.531, 6.186, 9.931], [3.061, 3.535, 9.931], [0.0, 3.535, 9.931], [-1.531, 11.488, 9.931], [1.531, 0.884, 9.931], [-4.592, 7.953, 8.8], [-3.061, 10.604, 8.8], [-3.061, 5.302, 8.8], [-1.53, 7.953, 8.8], [-1.53, 2.651, 8.8], [0.0, 5.302, 8.8], [0.0, 0.0, 8.8], [1.531, 2.651, 8.8], [-3.061, 7.07, 7.637], [-1.53, 9.721, 7.637], [-1.53, 4.419, 7.637], [0.0, 7.07, 7.637], [0.0, 1.768, 7.637], [1.531, 4.419, 7.637], [-4.591, 9.721, 7.637], [3.062, 1.768, 7.637], [-0.001, 8.837, 5.5], [-3.062, 8.837, 5.5], [1.53, 6.186, 5.5], [-1.532, 6.186, 5.5], [3.06, 3.535, 5.5], [-0.001, 3.535, 5.5], [-1.532, 11.488, 5.5], [1.53, 0.884, 5.5], [2.225, 10.966, 19.008], [4.311, 9.287, 19.083], [-0.069, 9.625, 18.985], [2.02, 8.047, 18.99], [4.271, 6.435, 18.971], [6.289, 4.829, 18.982], [6.572, 7.848, 19.054], [3.982, 3.45, 19.027], [0.08, 12.562, 19.094], [2.387, 13.841, 19.007], [2.298, 12.401, 21.007], [4.432, 10.818, 21.027], [-0.012, 11.079, 21.029], [2.121, 9.494, 21.008], [4.273, 7.908, 21.009], [6.408, 6.314, 21.027], [1.991, 6.57, 21.001], [4.13, 4.981, 21.015], [6.259, 3.394, 21.017], [3.949, 2.079, 21.005], [2.205, 10.957, 23.053], [4.347, 9.366, 23.053], [-0.091, 9.631, 23.053], [2.052, 8.04, 23.053], [4.194, 6.45, 23.053], [6.337, 4.859, 23.053], [6.49, 7.775, 23.053], [4.041, 3.534, 23.053], [0.062, 12.547, 23.053], [2.358, 13.873, 23.053], [2.281, 12.415, 25.157], [4.424, 10.824, 25.157], [-0.015, 11.089, 25.157], [2.128, 9.498, 25.157], [4.271, 7.908, 25.157], [6.414, 6.317, 25.157], [1.975, 6.582, 25.157], [4.118, 4.992, 25.157], [6.261, 3.401, 25.157], [3.965, 2.076, 25.157]]}, "run_times": ["search of a film's placings with PET-MAD (104 atoms): 42 s on 16 vCPUs (AMD EPYC).", "r²SCAN+rVV10 relaxation of a slab, 5 runs (40 to 104 atoms): 56 to 306 s each on 16 vCPUs (AMD EPYC)."]}